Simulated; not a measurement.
{"formula": "Sr2LaRh4Sb3", "space_group": "P-4m2", "property": "Mössbauer parameters", "of": {"nucleus": "121Sb"}, "method": {"name": "r²SCAN", "program": "dft", "known_error": "In our tests its isomer shifts missed 16 measured ones by 0.5 mm/s on average, and its quadrupole couplings missed 83 measured ones of various elements, three of them Sb's, by 10% in the median."}, "notes": ["The parameters are for atoms at rest. Velocities are for the γ ray of 37.13 keV. The coupling is eQVzz, for the ground level's tabulated quadrupole moment Q of −543 mb (Stone, IAEA, INDC(NDS)-0833, 2021). A site's number counts its element's sites in the structure's order.", "The hyperfine field rests on the calculated magnetic order, leaves out its orbital and dipolar parts, and isn't given as a value. At Sb in Pd₂MnSb it was 15% too large (Phys. Rev. C 13, OSTI 7362589).", "The isomer shift is against InSb, from the density at the nucleus by a straight line that is fitted to the measured shifts of 16 sites. In our tests that line put InSb itself at +0.47 mm/s, and not at zero. How well it ranks similar crystals hasn't been tested.", "Spin–orbit coupling is left out, which can move the gradients at and beside Sb. In our tests it moved some heavy elements' by next to nothing, and Bi's in Bi₂Se₃ by over half.", "The gradients are those of the magnetic state, whose order, uneven filling of the orbitals or slight distortion can give a site a gradient or an asymmetry that the structure's symmetry forbids."], "caution": "The crystal's structure or ground state is in some doubt; see the notes after the results.", "structure": {"cell": {"a": 4.592, "c": 11.031}, "sites": [["Sr", "2g", 0, 0.5, 0.2719], ["La", "1a", 0, 0, 0], ["Rh", "1c", 0.5, 0.5, 0.5], ["Rh", "1d", 0, 0, 0.5], ["Rh", "2g", 0, 0.5, 0.8578], ["Sb", "1b", 0.5, 0.5, 0], ["Sb", "2g", 0, 0.5, 0.6231]], "relaxed_in": "r²SCAN", "starting_structure": "a calculated one from the Alexandria database"}, "values": {"sites": {"Sb1": {"isomer_shift_mm_per_s": 1.67, "quadrupole_coupling_mm_per_s": -5.68, "Vzz_1e21_V_per_m2": 12.9, "asymmetry": 0, "Vzz_axis": "along c", "contact_hyperfine_field_T": null}, "Sb2": {"isomer_shift_mm_per_s": 1.96, "quadrupole_coupling_mm_per_s": 2.58, "Vzz_1e21_V_per_m2": -5.89, "asymmetry": 0.01, "Vzz_axis": "along c (towards a neighbouring Rh)", "contact_hyperfine_field_T": null}}, "mean_isomer_shift_mm_per_s": 1.86}, "ground_state": {"method": "r²SCAN", "program": "dft", "energy_above_hull_meV_per_atom": 36, "magnetic_order": "ferromagnetic", "kind_of_order_is_decided_in_this_method": false}, "notes_on_the_results": {"notes": ["At Sb1 the calculation gives a contact hyperfine field of −1.6 T, counted as positive along the crystal's net spin moment.", "At Sb2 the calculation gives a contact hyperfine field of +4.2 T, counted as positive along the crystal's net spin moment.", "By Löwdin's projections, Sb1's valence shell holds 1.46 s and 3.55 p electrons, of which the p orbital along the axis of Vzz holds 1.17 electrons, and the two across it 1.19 each on average; Sb2's valence shell holds 1.45 s and 3.43 p electrons, of which the p orbital along the axis of Vzz holds 1.15 electrons, and the two across it 1.14 each on average. These counts move charge from anions to cations, so they compare only between sites with like neighbours, and to about 0.03 electron. In our tests an imbalance of under 0.2 electron followed the gradient poorly. In a few test crystals an s electron was worth about −19 mm/s of shift, and a p electron +1.", "The remaining notes are on the crystal's structure and ground state.", "The magnetic order is undecided, since the lowest states are too close to rank with confidence. DFT often gives a metal weak moments that the real one lacks, so this one's may not be real."]}, "run_times": {"this_property": ["r²SCAN single point with electric field gradients, 2 runs (10 atoms, spin-polarised): 95 s (784 k-points) and 2.0 min (1,620 k-points) on 16 vCPUs (AMD EPYC).", "r²SCAN single point (10 atoms, 512 k-points, spin-polarised): 58 s on 16 vCPUs (AMD EPYC).", "Together these used 73 vCPU-minutes."]}}